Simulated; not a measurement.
{"formula": "Ca2LaNi2Pt7", "space_group": "R-3m", "property": "altermagnetism and spin splitting", "method": {"name": "r²SCAN", "program": "dft", "known_error": "Its classing of a given order agreed with a second analysis for all 137 antiferromagnets in our tests, so it is as sure as the calculated order and structure."}, "notes": ["The values leave out spin–orbit coupling.", "The remaining notes are on the crystal's structure and ground state.", "r²SCAN can give a metal moments that are too large, or that the real one lacks, and can choose the wrong order."], "values": {"is_altermagnet": false, "largest_spin_moment_within_a_sphere_μB": 0.54}, "structure": {"cell": {"a": 5.379, "c": 25.519}, "sites": [["Ca", "6c", 0, 0, 0.1425], ["La", "3a", 0, 0, 0], ["Ni", "6c", 0, 0, 0.3329], ["Pt", "3b", 0, 0, 0.5], ["Pt", "18h", 0.1658, 0.8342, 0.2539]], "relaxed_in": "r²SCAN", "starting_structure": "a calculated one from the Open Quantum Materials Database"}, "ground_state": {"method": "r²SCAN", "program": "dft", "energy_above_hull_meV_per_atom": 6, "magnetic_order": "antiferromagnetic"}, "notes_on_the_results": {"notes": ["In the calculated order, spins are parallel out to 8.22 Å, and opposed in all of the Ni–Ni pairs at 8.53 Å and in all at 9.04 Å. The real crystal's pattern can be another.", "It isn't an altermagnet, since a translation takes one spin's atoms to the other's, which makes the two spins' bands the same at every k-point. None of the orders that were searched is one."]}}